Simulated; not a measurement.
{"series": "A molecule breaks one of a surface atom's bonds (the etchant: HX; the proton's relay: none; the surface: Si₀.₅Ge₀.₅(100)-(2×1), with one X on each dimer atom; the site: atom 55, (*Si)₂SiX₂; the bond: to *Si (a back bond); the atom's end groups: X₂; the atom's bonds to the solid: 2; the earlier steps: 1 × X₂)", "what_changes": "the halogen X", "about": "These values are gathered from the members' own records, and the series may have further members that aren't given here. A pair of members is compared in the methods that have both. The methods disagree on it if two put it in opposite orders, each by more than any stated margin, and it's otherwise too close to tell if one is within that margin. Signs are counted likewise. A percentage is null where the mean size is within the margin. Agreement between methods doesn't show that they're right.", "quantities": [{"quantity": "the barrier from the lowest earlier minimum on the surface to the saddle, in eV"}, {"quantity": "the largest rise on the whole way from the reactants to the products, any desorption included, in eV"}, {"quantity": "the saddle's energy from the gas, in eV"}, {"quantity": "the adsorption energy, in eV", "methods_and_checks": [{"for": ["F"], "about": "Plane-wave PAW DFT on slabs in VASP 6.6.1, with no zero-point terms. A learned potential proposed the structures, r²SCAN+rVV10 converged them, and any other method is a single point on those. Where 17 saddles from the same search were set against experiments, mostly for small molecules on silicon and metals, r²SCAN+rVV10's energy from the gas was off by 0.38 eV on average (70% of their mean size), and too low in 16. Against seven measured activation energies of eliminations from silanes, halodisilanes and germanes in the gas, r²SCAN+rVV10 with zero-point terms was off by 0.18 eV on average (8%), and missed our mark on the changes between like reactions (0.28 eV off, or about 100% of their mean size). On those molecules ωB97M-V (7%) and CCSD(T) (5%) met our marks. The highest step of one atom's removal didn't predict the measured activation energies of eight whole etches of Si and SiO₂, and missed our mark. Three of those, all by halogens or their atoms, had a stage for which no path to a stable product was found, and the other five were off by 0.8 eV on average (about 80%). These checks, and any counts of repeated searches, are from calculations in our DFT code, another code. The quickest 26 of 28 steps that were searched afresh in both codes had the same sort of outcome, though in one a search found only a part of the path. Their r²SCAN+rVV10 barriers and other energies differed by a mean 0.018 eV (under 2%), and by at most 0.05 eV but for two reaction energies (0.13 and 0.28 eV), whose searches probably found different products. The other 2 weren't compared. RPBE has no dispersion term, so can put a state that dispersion binds, as it does a large adsorbed molecule, far too high. The methods' agreement is therefore also counted without it."}, {"for": ["Cl"], "about": "Plane-wave PAW DFT on slabs in VASP 6.6.1, with no zero-point terms. A learned potential proposed the structures, r²SCAN+rVV10 converged them, and any other method is a single point on those. Where 17 saddles from the same search were set against experiments, mostly for small molecules on silicon and metals, r²SCAN+rVV10's energy from the gas was off by 0.38 eV on average (70% of their mean size), and too low in 16. Against seven measured activation energies of eliminations from silanes, halodisilanes and germanes in the gas, r²SCAN+rVV10 with zero-point terms was off by 0.18 eV on average (8%), and missed our mark on the changes between like reactions (0.28 eV off, or about 100% of their mean size). On those molecules ωB97M-V (7%) and CCSD(T) (5%) met our marks. The highest step of one atom's removal didn't predict the measured activation energies of eight whole etches of Si and SiO₂, and missed our mark. Three of those, all by halogens or their atoms, had a stage for which no path to a stable product was found, and the other five were off by 0.8 eV on average (about 80%). These checks, and any counts of repeated searches, are from calculations in our DFT code, another code. The quickest 26 of 28 steps that were searched afresh in both codes had the same sort of outcome, though in one a search found only a part of the path. Their r²SCAN+rVV10 barriers and other energies differed by a mean 0.018 eV (under 2%), and by at most 0.05 eV but for two reaction energies (0.13 and 0.28 eV), whose searches probably found different products. The other 2 weren't compared. RPBE has no dispersion term, so can put a state that dispersion binds, as it does a large adsorbed molecule, far too high. The methods' agreement is therefore also counted without it. A value “on a cluster” is a hybrid's on the slab, corrected to the named method on a cluster that is cut from it, and so isn't independent of that hybrid's."}], "agreement": {"margin": 0.03, "all methods but RPBE and ωB97M-V on a cluster": {"on_each_pair's_order": {"agree": 1, "disagree": 0}}, "all methods": {"on_each_pair's_order": {"agree": 1, "disagree": 0}}, "HSE06-D3(BJ) against r²SCAN+rVV10": {"on_each_pair's_order": {"agree": 1, "disagree": 0}, "mean_difference": 0.065, "mean_absolute_difference_as_percent_of_the_mean_size": 20.8}, "rev-vdW-DF2 against r²SCAN+rVV10": {"on_each_pair's_order": {"agree": 1, "disagree": 0}, "mean_difference": 0.05, "mean_absolute_difference_as_percent_of_the_mean_size": 13.9}, "RPBE against r²SCAN+rVV10": {"on_each_pair's_order": {"agree": 1, "disagree": 0}, "mean_difference": 0.39, "mean_absolute_difference_as_percent_of_the_mean_size": 108.3}}}, {"quantity": "the reaction energy, in eV", "methods_and_checks": [{"for": ["F"], "about": "Plane-wave PAW DFT on slabs in VASP 6.6.1, with no zero-point terms. A learned potential proposed the structures, r²SCAN+rVV10 converged them, and any other method is a single point on those. Where 17 saddles from the same search were set against experiments, mostly for small molecules on silicon and metals, r²SCAN+rVV10's energy from the gas was off by 0.38 eV on average (70% of their mean size), and too low in 16. Against seven measured activation energies of eliminations from silanes, halodisilanes and germanes in the gas, r²SCAN+rVV10 with zero-point terms was off by 0.18 eV on average (8%), and missed our mark on the changes between like reactions (0.28 eV off, or about 100% of their mean size). On those molecules ωB97M-V (7%) and CCSD(T) (5%) met our marks. The highest step of one atom's removal didn't predict the measured activation energies of eight whole etches of Si and SiO₂, and missed our mark. Three of those, all by halogens or their atoms, had a stage for which no path to a stable product was found, and the other five were off by 0.8 eV on average (about 80%). These checks, and any counts of repeated searches, are from calculations in our DFT code, another code. The quickest 26 of 28 steps that were searched afresh in both codes had the same sort of outcome, though in one a search found only a part of the path. Their r²SCAN+rVV10 barriers and other energies differed by a mean 0.018 eV (under 2%), and by at most 0.05 eV but for two reaction energies (0.13 and 0.28 eV), whose searches probably found different products. The other 2 weren't compared. RPBE has no dispersion term, so can put a state that dispersion binds, as it does a large adsorbed molecule, far too high. The methods' agreement is therefore also counted without it."}, {"for": ["Cl"], "about": "Plane-wave PAW DFT on slabs in VASP 6.6.1, with no zero-point terms. A learned potential proposed the structures, r²SCAN+rVV10 converged them, and any other method is a single point on those. Where 17 saddles from the same search were set against experiments, mostly for small molecules on silicon and metals, r²SCAN+rVV10's energy from the gas was off by 0.38 eV on average (70% of their mean size), and too low in 16. Against seven measured activation energies of eliminations from silanes, halodisilanes and germanes in the gas, r²SCAN+rVV10 with zero-point terms was off by 0.18 eV on average (8%), and missed our mark on the changes between like reactions (0.28 eV off, or about 100% of their mean size). On those molecules ωB97M-V (7%) and CCSD(T) (5%) met our marks. The highest step of one atom's removal didn't predict the measured activation energies of eight whole etches of Si and SiO₂, and missed our mark. Three of those, all by halogens or their atoms, had a stage for which no path to a stable product was found, and the other five were off by 0.8 eV on average (about 80%). These checks, and any counts of repeated searches, are from calculations in our DFT code, another code. The quickest 26 of 28 steps that were searched afresh in both codes had the same sort of outcome, though in one a search found only a part of the path. Their r²SCAN+rVV10 barriers and other energies differed by a mean 0.018 eV (under 2%), and by at most 0.05 eV but for two reaction energies (0.13 and 0.28 eV), whose searches probably found different products. The other 2 weren't compared. RPBE has no dispersion term, so can put a state that dispersion binds, as it does a large adsorbed molecule, far too high. The methods' agreement is therefore also counted without it. A value “on a cluster” is a hybrid's on the slab, corrected to the named method on a cluster that is cut from it, and so isn't independent of that hybrid's."}], "agreement": {"margin": 0.03, "all methods but RPBE": {"on_each_pair's_order": {"agree": 1, "disagree": 0}}, "all methods": {"on_each_pair's_order": {"agree": 1, "disagree": 0}}, "HSE06-D3(BJ) against r²SCAN+rVV10": {"on_each_pair's_order": {"agree": 1, "disagree": 0}, "mean_difference": 0.18, "mean_absolute_difference_as_percent_of_the_mean_size": 14.9}, "rev-vdW-DF2 against r²SCAN+rVV10": {"on_each_pair's_order": {"agree": 1, "disagree": 0}, "mean_difference": 0.225, "mean_absolute_difference_as_percent_of_the_mean_size": 18.7}, "RPBE against r²SCAN+rVV10": {"on_each_pair's_order": {"agree": 1, "disagree": 0}, "mean_difference": 0.75, "mean_absolute_difference_as_percent_of_the_mean_size": 62.2}}}]}